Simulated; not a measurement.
{"formula": "V4O3F9", "space_group": "P1", "property": "magnetic ground state among collinear orders", "method": {"name": "r²SCAN+U (U = 1 eV on V)", "program": "dft", "known_error": "On oxides and halides with a U in our tests, it told rightly whether a magnet has a net moment or is an antiferromagnet in 158 of 184, missed measured ordered moments by 0.3 μB on average, and gave an order to 10 of 11 that really have none. Its competing phases and elements may have used any of our builds. Put on one zero, their energies agreed within 0.13 meV per atom in nine of ten, but about one magnetic run in fifty ended in another state."}, "notes": ["The moments are spins alone, and a site's is that within a sphere whose radius is about 0.4 of its atom's shortest bond.", "A label such as V1 counts that element's sites, in the structure's order.", "In our tests on five chlorides and bromides, the gap in r²SCAN with a U was up to 1.5 eV too narrow. We have tested no fluoride, whose gap may be several eV too narrow."], "caution": "Some of these results are doubtful; see the notes after them.", "values": {"magnetic_order": "ferromagnetic", "kind_of_order_is_decided_in_this_method": false, "net_moment_μB_per_formula_unit": 5.0, "magnetisation_T": 0.29, "site_moments_μB": {"V1": 1.38, "V2": 0.83, "V3": 0.83, "V4": 0.85, "O1": -0.18, "O2": -0.15, "O3": -0.17}, "list_of_orders": [{"order": "spins opposed in none of the V2–V3 pairs at 3.48 Å, none of the V1–V2 pairs at 3.53 Å, none of the V1–V4 pairs at 3.53 Å, all of the V3–V4 pairs at 3.63 Å, all of the V2–V3 pairs at 3.72 Å and none of the V3–V4 pairs at 3.79 Å", "energy_meV_per_magnetic_atom": -0.2}, {"order": "parallel spins", "energy_meV_per_magnetic_atom": 0}, {"order": "spins opposed in none of the V2–V3 pairs at 3.48 Å, none of the V1–V2 pairs at 3.53 Å, none of the V1–V4 pairs at 3.53 Å, all of the V3–V4 pairs at 3.63 Å, none of the V2–V3 pairs at 3.72 Å and all of the V3–V4 pairs at 3.79 Å", "energy_meV_per_magnetic_atom": 0.2}, {"order": "spins opposed in all of the V2–V3 pairs at 3.48 Å, all of the V1–V2 pairs at 3.53 Å, all of the V1–V4 pairs at 3.53 Å, all of the V3–V4 pairs at 3.63 Å, all of the V2–V3 pairs at 3.72 Å and all of the V3–V4 pairs at 3.79 Å", "energy_meV_per_magnetic_atom": 67}]}, "structure": {"cell": {"a": 5.107, "b": 5.287, "c": 9.003, "alpha": 73.33, "beta": 89.65, "gamma": 61.3}, "sites": [["V", "1a", 0, 0, 0], ["V", "1a", 0.226, 0.4855, 0.7505], ["V", "1a", 0.5338, 0.9786, 0.5052], ["V", "1a", 0.7694, 0.5162, 0.2477], ["O", "1a", 0.107, 0.2508, 0.8369], ["O", "1a", 0.8925, 0.7521, 0.5828], ["O", "1a", 0.8944, 0.7462, 0.165], ["F", "1a", 0.0208, 0.7642, 0.8701], ["F", "1a", 0.0831, 0.249, 0.4242], ["F", "1a", 0.3912, 0.7672, 0.6661], ["F", "1a", 0.4175, 0.7249, 0.0826], ["F", "1a", 0.4649, 0.2665, 0.6167], ["F", "1a", 0.5179, 0.7488, 0.3754], ["F", "1a", 0.5807, 0.2485, 0.3282], ["F", "1a", 0.5846, 0.276, 0.9142], ["F", "1a", 0.9801, 0.2295, 0.134]], "relaxed_in": "r²SCAN+U (U = 1 eV on V)", "starting_structure": "a calculated one from the Materials Project"}, "ground_state": {"method": "r²SCAN+U", "program": "dft", "energy_above_hull_meV_per_atom": 0}, "notes_on_the_results": {"notes": ["By their coarse meshes of k-points, the list's energies can be several meV off.", "The magnetic order is undecided, since the lowest states are too close to rank with confidence. One of them has opposed spins and no net moment, and the values are for another. The pairs that O or F bridges at over 140° are V–O–V at 3.48 Å (155°) and 3.53 Å (160 to 161°); and V–F–V at 3.72 to 3.84 Å (147 to 155°).", "No state is clearly lower than this one, of those found from 38 collinear starts. The list's distances and energies, per V, are from rougher runs with fewer k-points, on the structure relaxed from parallel spins. With the full k-points, and relaxed only where that promised a gain, the best other state lies 0.2 meV per V lower. That is so slight that parallel spins are shown by convention. In the rougher runs, an opposed order at +2.4 meV per V has a gap in r²SCAN+U that is 0.20 eV wider than parallel spins'. The list leaves out further states, from +0.4 up.", "The electrons with a U may settle in several states, and this is the lowest that a search found in this cell."]}}